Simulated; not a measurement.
{"formula": "RbGdTe2O8", "space_group": "C2/c", "property": "electric field gradients and quadrupole couplings", "method": {"name": "r²SCAN", "program": "dft", "known_error": "In our tests on 74 crystals, none a known magnet or with a U, 83 quadrupole couplings lay typically 10% from the measured ones, but small ones can be far off, and in four salts with nearly degenerate d orbitals Fe's Mössbauer splittings were mostly 1.6 to 3 times too large."}, "notes": ["The gradients are for atoms at rest. Vzz is the tensor's principal value of largest size. A coupling is the size of eQVzz/h, for the isotope's tabulated quadrupole moment Q (Stone, IAEA, INDC(NDS)-0833, 2021). A site's number counts its element's sites in the structure's order.", "Spin–orbit coupling is left out, which can move the gradients at and beside Gd and Te. In our tests it moved some heavy elements' by next to nothing, and Bi's in Bi₂Se₃ by over half.", "The gradient at Gd is less sure than the known error says: in our tests on three metals, Gd's was 0.4 to 1.6 times the measured one.", "The gradients are those of the magnetic state, whose order, uneven filling of the orbitals or slight distortion can give a site a gradient or an asymmetry that the structure's symmetry forbids. Where it makes a site's atoms differ, the largest is given. An NQR line leaves out the hyperfine field of that order, which would split it.", "The remaining notes are on the crystal's structure and ground state.", "The gap in r²SCAN is typically 20 to 30% too narrow, by our tests.", "r²SCAN can choose the wrong magnetic order, or give one to a crystal that really has none."], "caution": "Some of these results are doubtful; see the notes after them.", "structure": {"cell": {"a": 10.672, "b": 10.829, "c": 7.279, "beta": 129.28}, "sites": [["Rb", "4e", 0, 0.2004, 0.25], ["Gd", "4e", 0, 0.7862, 0.25], ["Te", "8f", 0.1907, 0.4889, 0.6973], ["O", "8f", 0.0222, 0.3922, 0.9697], ["O", "8f", 0.1288, 0.0822, 0.686], ["O", "8f", 0.1824, 0.4308, 0.4327], ["O", "8f", 0.224, 0.1602, 0.141]], "relaxed_in": "r²SCAN", "starting_structure": "a guess, made by putting other elements into another crystal's structure, and relaxing or resizing it with learned potentials"}, "values": {"sites": {"Rb": {"Vzz_1e21_V_per_m2": 1.18, "asymmetry": 0.7, "Vzz_axis": "at 53° to its shortest bond (to O)", "isotope": "87Rb", "quadrupole_coupling_size_MHz": 3.8, "highest_NQR_line_MHz": 2.05}, "Gd": {"Vzz_1e21_V_per_m2": 6.32, "asymmetry": 0.75, "isotope": "155Gd", "quadrupole_coupling_size_MHz": 194, "highest_NQR_line_MHz": 106}, "Te": {"Vzz_1e21_V_per_m2": 12.7, "asymmetry": 0.92}, "O1": {"Vzz_1e21_V_per_m2": -11.3, "asymmetry": 0.8, "isotope": "17O", "quadrupole_coupling_size_MHz": 6.97, "highest_NQR_line_MHz": 1.91}, "O2": {"Vzz_1e21_V_per_m2": 13.9, "asymmetry": 0.12, "isotope": "17O", "quadrupole_coupling_size_MHz": 8.63, "highest_NQR_line_MHz": 2.58}, "O3": {"Vzz_1e21_V_per_m2": 14.9, "asymmetry": 0.55, "isotope": "17O", "quadrupole_coupling_size_MHz": 9.21, "highest_NQR_line_MHz": 2.62}, "O4": {"Vzz_1e21_V_per_m2": 13.8, "asymmetry": 0.13, "isotope": "17O", "quadrupole_coupling_size_MHz": 8.57, "highest_NQR_line_MHz": 2.56}}}, "ground_state": {"method": "r²SCAN", "program": "dft", "energy_above_hull_meV_per_atom": 0, "magnetic_order": "antiferromagnetic", "kind_of_order_is_decided_in_this_method": false}, "notes_on_the_results": {"notes": ["Where the asymmetry is near 1, Vzz's sign and axis say little.", "The remaining notes are on the crystal's structure and ground state.", "The magnetic order is undecided, since the lowest states are too close to rank with confidence.", "The gap depends on the order: in r²SCAN and on the same k-points, another state, with a net moment of 7.0 μB per formula unit, has a gap that is 0.07 eV narrower."]}, "run_times": {"this_property": ["r²SCAN single point with electric field gradients (24 atoms, 5×5×5 k-mesh, spin-polarised): 75 s on 16 vCPUs (Intel Xeon)."]}}